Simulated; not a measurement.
{"formula": "GdScO3", "space_group": "Pnma", "property": "the electronic and static permittivities, Born charges and optical vibrations at Γ", "method": {"name": "the dielectric response, starting from the crystal as relaxed in r²SCAN+D3", "program": "our DFT code", "run_in": "r²SCAN+D3, with HSE06's ε∞", "by_quantity": ["birefringence: HSE06, on the structure from r²SCAN+D3, of the electrons alone, at long wavelengths; in size", "electronic permittivity: HSE06, on the structure from r²SCAN+D3", "refractive index: HSE06, on the structure from r²SCAN+D3, of the electrons alone, at long wavelengths"], "in_general": "Perturbation theory gives the electronic permittivity and, except in most magnets, the Born charges. Where it can't take the ground state's functional, another stands in. Harmonic vibrations give the ions' part. Against measurements, r²SCAN's electronic permittivity was typically 5% off (HSE06's 2%), at worst 31% high or 66% low, and the top frequency 3%. Across 120 crystals, r²SCAN's static permittivity was typically 4% off below 20, and 21% above. Our DFT code gives the electrons' response and force constants. A repeat uses VASP. Our own scripts take slopes where runs give only forces or Berry phases, impose symmetry and sum rules, find the modes, and apply Gonze and Lee's formulas."}, "caution": "Some of these results are doubtful; see the notes after them.", "structure": {"cell": {"a": 5.735, "b": 7.911, "c": 5.462}, "sites": [["Gd", "4c", 0.0611, 0.25, 0.4821], ["Sc", "4a", 0, 0, 0], ["O", "4c", 0.4502, 0.25, 0.6219], ["O", "8d", 0.1951, 0.5635, 0.6925]], "relaxed_in": "r²SCAN+D3", "starting_structure": "a measured one from the Crystallography Open Database"}, "values": {"electronic_permittivity": "4.21 (in HSE06, on the structure from r²SCAN+D3)", "static_permittivity": 24.9, "refractive_index": "2.052 (in HSE06, on the structure from r²SCAN+D3)", "birefringence": "0.049 (in HSE06, on the structure from r²SCAN+D3)", "lowest_optical_vibration_at_Γ_in_cm⁻¹": "85 (in r²SCAN+D3)", "highest_vibration_at_Γ_without_the_longitudinal_shift_in_cm⁻¹": "672 (in r²SCAN+D3)", "highest_vibration_at_Γ_with_the_longitudinal_shift_in_cm⁻¹": 705}, "notes_on_the_results": {"notes": ["Our DFT code calculated the vibrations at Γ and the Born charges in r²SCAN+D3, from the forces and the Berry phases with atoms moved, for the relaxed crystal, in its magnetic order. Perturbation theory here doesn't take that functional with spin, so the electronic permittivity is HSE06's, on the same structure. The field's k-mesh was a little too coarse. So the response is corrected by half of the change that PBEsol shows from that mesh to a converged one, since HSE06's electronic permittivity changed by about that share in our tests. Uncorrected, its mean is 4.20. In our tests HSE06's electronic permittivity was 5% below the measured one in MnO, and 7 to 25% below PBEsol+U's in four oxides.", "Electronic permittivity ε∞, with the ions held: 4.26 along a, 4.09 along b and 4.29 along c, with a mean of 4.21. Well below the gap and above the vibrations, the mean gives a refractive index of 2.052, and the birefringence is 0.049.", "Born charges in e, as means over directions: Gd +3.92 (principal values +3.57, +3.90 and +4.30), Sc +4.01, O1 −2.66 (principal values −3.02, −3.00 and −1.98), O2 −2.64 (principal values −3.25, −2.52 and −2.14).", "Static permittivity, with the ions free and the cell held: 21.6 along a, 27.9 along b and 25.3 along c, with a mean of 24.9. Of the 20.7 that the ions add to the mean, 4.98 comes from the vibration at 128 cm⁻¹ (kinetic energy 69% O, 20% Gd and 11% Sc), 3.62 from that at 169 cm⁻¹ (56% O, 29% Gd and 16% Sc) and 1.91 from that at 197 cm⁻¹ (42% O, 33% Gd and 25% Sc). The lowest vibration that adds 0.1 or more is at 99 cm⁻¹ (83% Gd and 12% Sc), and adds 0.28. The polar vibrations' mean frequency, weighted by what each adds and taken over inverse squares, is 183 cm⁻¹.", "Optical vibrations at Γ, without the longitudinal shift, run from 85 to 672 cm⁻¹, and number 57. The lowest one's kinetic energy is 77% Gd and 17% O, and the highest one's 100% O. With the field that a long polar wave brings, the highest frequency in any direction is 705 cm⁻¹, and that vibration's kinetic energy is 76% O and 20% Sc.", "For comparison, the crystal was relaxed again and calculated wholly in PBEsol, without dispersion forces. Its volume there is 0.8% smaller. That gives a mean electronic permittivity of 5.06 and a static one of 28.1, with the lowest vibration at 81 cm⁻¹."], "on_the_method": {"caveats": ["Our DFT code calculated the vibrations at Γ and the Born charges in r²SCAN+D3, from the forces and the Berry phases with atoms moved, for the relaxed crystal, in its magnetic order. Perturbation theory here doesn't take that functional with spin, so the electronic permittivity is HSE06's, on the same structure. The field's k-mesh was a little too coarse. So the response is corrected by half of the change that PBEsol shows from that mesh to a converged one, since HSE06's electronic permittivity changed by about that share in our tests. Uncorrected, its mean is 4.20. In our tests HSE06's electronic permittivity was 5% below the measured one in MnO, and 7 to 25% below PBEsol+U's in four oxides."]}}, "run_times": {"this_calculation": ["Our DFT code, r²SCAN+D3 finite-difference Γ-point phonons with their ground state (20 atoms, 36 k-points, spin-polarised): 13 min on 16 vCPUs (Intel Xeon).", "Our DFT code, r²SCAN+D3 single point with Berry-phase polarisation (20 atoms, 60 k-points, spin-polarised): 1.9 min on 4 vCPUs (AMD EPYC).", "Our DFT code, r²SCAN+D3 single point with Berry-phase polarisation, 17 runs (20 atoms, 60 k-points, spin-polarised): 43 s to 2.4 min each on 16 vCPUs, summing to 24 min.", "Our DFT code, HSE06 single point (20 atoms, 18 k-points, spin-polarised): 60 s on 16 vCPUs (Intel Xeon).", "Our DFT code, HSE06 DFPT permittivity and Born charges with their ground state (20 atoms, 18 k-points, spin-polarised): 15 min on 32 vCPUs (AMD EPYC).", "Our DFT code, PBEsol single point, 3 runs (20 atoms, spin-polarised): from 17 s (36 k-points) to 67 s (150 k-points) on 4 vCPUs, summing to 2.5 min.", "Our DFT code, PBEsol single point with band energies, 3 runs (20 atoms, 150 k-points, spin-polarised): from 13 s (bands at 5 k-points) to 42 s (bands at 74 k-points) on 16 vCPUs, summing to 76 s.", "Our DFT code, PBEsol single point with band energies (20 atoms, 150 k-points, bands at 4 k-points, spin-polarised): 67 s on 4 vCPUs (Intel Xeon).", "Our DFT code, PBEsol DFPT permittivity and Born charges with their ground state, 2 runs (20 atoms, spin-polarised): 42 s (18 k-points) and 4.0 min (36 k-points, 144-point k-mesh for the field's response in a reduced basis) on 16 vCPUs.", "Our DFT code, PBEsol relaxation (20 atoms, 36 k-points, spin-polarised, 5 steps): 18 s on 16 vCPUs (Intel Xeon).", "Our DFT code, PBEsol DFPT Γ-point phonons, permittivity and Born charges with their ground state (20 atoms, 36 k-points, 144-point k-mesh for the field's response in a reduced basis, spin-polarised): 12 min on 16 vCPUs (Intel Xeon).", "Together these used 23 vCPU-hours."]}}